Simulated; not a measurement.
{"step": "AlH2Br* → AlHBr* + H*", "face": "Al₃Ta(110)", "about": "Part of a network of reactions for the thermal atomic layer deposition of Al3Ta on itself. The slab was cut from the crystal at rev-vdW-DF2's lattice (a = 3.846, c = 8.550 Å), and is 8.1 Å thick, with its lowest 57% of atoms held and Al outermost. In rev-vdW-DF2 it had the lowest surface energy of 23 endings of 9 low-index faces that aren't polar, each in its smallest cell, at chemical potentials midway between those of the film's equilibria with its two neighbouring solids. In rev-vdW-DF2's tests of this slab with Cl, CO and an adatom, a finer k-mesh than the energies' moved an energy of adsorption by up to 0.01 eV (0.7%), a wider cell (where the site was the same) by 0.01 eV (0.6%), and more held layers by 0.04 eV (2.3%), where the percentages are of those energies' mean size.", "method": "Plane-wave PAW DFT in our DFT code. rev-vdW-DF2 made the structures and vibrations, from starts that learned potentials proposed, and r²SCAN+rVV10, optB88-vdW and RPBE are single points on those structures. optB88-vdW is close kin to rev-vdW-DF2, so their agreement shows little, and RPBE has no dispersion, so it binds large fragments too weakly. A star marks what is adsorbed. Each fragment is alone in its cell on a clean face, where a film that grows is crowded and rough. Energies are electronic, with no zero-point energy unless they say so. The slab is Al66Ta18, with its lowest 48 atoms held, in a cell of 1.40 nm² by 25 Å, with a dipole correction. Its k-mesh is 2×2 shifted for structures and 3×3 for energies, which are extrapolated from a Gaussian smearing of 0.2 eV. Each energy had a search for lower electronic states. rev-vdW-DF2's also tested for a magnet, and the other methods have spin only where it found one. Wavenumbers are with the slab held still, so by the reduced mass the stretch of a bond to one of its atoms is too low, by up to about half where that atom is much the lighter. Reactants and products are each at their lowest found, and apart, from runs that aren't among those timed here. Free molecules and solids were relaxed in rev-vdW-DF2 too, in cells and meshes of their own, and each method has one cutoff for them and the slab. Atoms count as bonded within 1.22 times the sum of their covalent radii plus 0.1 Å, and hollows of different stacking aren't told apart.", "search": "The learned potential PET-MAD began 18 scans and 40 guesses with the bonds half made, and refined the lowest, which it also tried at 24 other places. Another learned potential climbed from 32 copies of the lowest tops. DFT tried 4 of the lowest paths, and a lower one may exist. Moves between sites and conformers are taken to be faster than the step. One calculator jumped between all these structures, which is the likely cause of any warning on its trajectory's energy.", "known_errors": ["Against 15 barriers of small molecules on Ru, Rh, Ir and NiAl, derived from measurements (three are those of functionals that match molecular beams, one of them RPBE), the mean absolute error was 0.41 eV (46% of the mean size) in rev-vdW-DF2, 0.50 (55%) in r²SCAN+rVV10, 0.35 (39%) in optB88-vdW and 0.16 (18%) in RPBE. On average rev-vdW-DF2 put the 7 from the gas 0.56 eV (77%) too low, the 5 splittings on the surface 0.29 eV (31%) too low and the 3 recombinations 0.28 eV (22%) too high. In rev-vdW-DF2, 29 differences between them of over 0.2 eV (0.87 on average) were 58% off, and 86% had the right sign. So rev-vdW-DF2 missed our pass mark (0.2 eV and 25%, with differences under 50% off and 85% right in sign). RPBE met it. Trends between faces are barely tested. No measured case had a halogen, a precursor or a large ligand, or was on Mo or a silicide.", "In all 26 whole reactions that were checked against tabulated enthalpies (of metal halides, carbonyls and RuO₄), all four methods put the way from the gaseous precursor to the film too far uphill, by a mean 1.6 to 1.9 eV a molecule (47% to 57% of the mean size). Their spread doesn't show this error, and how it's shared among the steps is unknown.", "A random 162 steps were searched again on PET-MAD alone, about three times as hard and from another seed. In rev-vdW-DF2 its top was over 0.1 eV lower (about 14% of a typical barrier) in 24, and that much higher in 11. Only 10 of the lower ones were converged saddles that lead to the products, and those were at most 0.5 eV lower.", "As a test of the program alone, VASP made r²SCAN+rVV10 single points on the same structures for 1099 steps of smaller fragments without spin. Its barriers differed from our DFT code's by a mean 0.004 eV (0.6% of their mean size), and by at most 0.03."], "outcome": "The top is a saddle that was converged on DFT's forces, with a negative curvature along its mode. DFT relaxations from its two sides gave the structures before and after it. Those could stop at 0.05 eV/Å, so either may be a shelf and no true minimum.", "top_above_the_reactants_eV": {"rev-vdW-DF2": 0.54, "r²SCAN+rVV10": 0.6, "optB88-vdW": 0.57, "RPBE": 0.54, "range": "0.06 eV, 11% of their mean size (0.06 eV without RPBE)"}, "top_above_the_free_molecule_eV": {"rev-vdW-DF2": -1.63, "r²SCAN+rVV10": -1.85, "optB88-vdW": -1.56, "RPBE": -1.12, "range": "0.73 eV, 47% of their mean size (0.29 eV without RPBE)", "signs": "agree"}, "reaction_energy_eV": {"rev-vdW-DF2": 0.7, "r²SCAN+rVV10": 0.77, "optB88-vdW": 0.72, "RPBE": 0.67, "range": "0.10 eV, 14% of their mean size (0.07 eV without RPBE)", "signs": "agree"}, "rates": {"about": "By transition-state theory, at kT/h over the highest in free energy of the top and the two sides, with no tunnelling, diffusion or count of equivalent paths. Where two fragments meet, a constant is per site, and is to be multiplied by both coverages. The adsorbate's atoms vibrate harmonically on a rigid slab, with imaginary modes and those under 50 cm⁻¹ raised to that, which understates the entropy of what is loosely bound.", "°C": [200, 300, 400], "forward": {"rev-vdW-DF2_zero_point_change_to_the_top_eV": -0.06, "rev-vdW-DF2_prefactor_over_the_top_at_300_°C_per_s": "8.4e+12", "log10_rate_constant_per_s": {"rev-vdW-DF2": [6.3, 7.6, 8.6], "r²SCAN+rVV10": [5.6, 7.1, 8.1], "optB88-vdW": [6.1, 7.4, 8.4], "RPBE": [6.6, 7.9, 8.8], "range": [1.0, 0.8, 0.7], "range_without_RPBE": [0.7, 0.5, 0.5]}}, "backward": "In every method its free energy only falls, so it's at the theory's ceiling of kT/h, about 1e13 per s.", "from_the_gas": {"about": "Of an ideal gas that is trapped at every collision, and then either leaves or takes this step, on 15 sites a nm².", "collisions_per_site_and_s_at_10_Pa": [7700.0, 7000.0, 6500.0], "log10_chance_per_collision": {"rev-vdW-DF2": [0.0, 0.0, 0.0], "r²SCAN+rVV10": [0.0, 0.0, 0.0], "optB88-vdW": [0.0, 0.0, 0.0], "RPBE": [0.0, 0.0, 0.0], "range": [0.0, 0.0, 0.0], "range_without_RPBE": [0.0, 0.0, 0.0]}}}, "in_rev-vdW-DF2": {"apart": {"AlH2Br*": "Al to 2 Al and 1 Ta; H to 1 Al (×2)", "AlHBr*": "Al to 3 Al and 1 Ta; H to 1 Al", "H*": "H to 2 Al"}, "along_the_path": {"before": {"eV_against_the_top_on_the_structures_mesh": -0.52, "parting_Al1–H4_Å": 1.78, "bonded": "Al to 2 Al and 1 Ta; H to 1 Al (×2)"}, "top": {"eV_against_the_top_on_the_structures_mesh": 0.0, "parting_Al1–H4_Å": 2.53, "bonded": "Al to 4 Al and 1 Ta; H to 1 Al; H to 2 Al"}, "after": {"eV_against_the_top_on_the_structures_mesh": 0.0, "parting_Al1–H4_Å": 2.66, "bonded": "Al to 4 Al and 1 Ta; H to 1 Al; H to 2 Al"}}, "at_the_top": {"bonds_to_the_slab_Å": {"Al1–Al(s)": [2.62, 2.89, 2.95, 3.16], "Al1–Ta(s)": [2.63], "H3–Al(s)": [1.83], "H4–Al(s)": [1.71, 2.03]}, "own_bonds_Å": {"Al1–Br2": 2.3, "Al1–H3": 1.74}, "bader_charge_e": -1.14, "bader_charges_e": {"Al1": 1.27, "Br2": -0.77, "H3": -0.82, "H4": -0.82}, "work_function_eV": {"clean": 4.01, "with_it": 4.4}, "d_band_centre_of_the_bonded_atoms_when_clean_eV": 0.47, "largest_move_of_a_slab_atom_Å": 0.2, "wavenumbers_cm-1": "75i 24 31 113 217 290 428 546 795 1011 1298 1387", "structure_Å": "Al1 0.00 0.00 1.34; Br2 -1.01 -0.68 3.30; H3 1.23 1.16 1.76; H4 -0.55 2.47 1.30; Ta(s) -0.30 -0.14 -1.27; Al(s) 1.09 -2.31 -0.01; Al(s) -1.68 2.06 0.08; Al(s) -1.68 -2.30 -0.03; Al(s) 1.09 2.08 0.18"}}, "notes": ["No barrier was sought between the gas and its adsorbed state.", "In rev-vdW-DF2, r²SCAN+rVV10, optB88-vdW, RPBE the top lies below the reactants or the products, so the barrier is only the rise to the higher of those."], "run_times": ["a search for a fragment's poses with the learned potential PET-MAD (88 atoms): 267 s on 16 vCPUs (Intel Xeon).", "a search for a step's saddles with the learned potential PET-MAD (88 atoms): 556 s on 16 vCPUs (AMD EPYC).", "rev-vdW-DF2 search for a saddle and its ends in our DFT code, with the learned potential PET-MAD choosing the steps, 2 runs (88 atoms): 555 to 620 s each on 16 vCPUs (AMD EPYC).", "rev-vdW-DF2 relaxation of a slab in our DFT code (84 atoms): 35 s on 16 vCPUs (AMD EPYC).", "rev-vdW-DF2 single point on a slab in our DFT code, with a search for lower electronic states, 3 runs (84 to 88 atoms): 18 to 240 s each on 16 vCPUs (AMD EPYC).", "r²SCAN+rVV10 single point on a slab in our DFT code, with a search for lower electronic states, 2 runs (84 to 88 atoms): 126 to 356 s each on 16 vCPUs (AMD EPYC, Intel Xeon).", "optB88-vdW single point on a slab in our DFT code, with a search for lower electronic states, 2 runs (84 to 88 atoms): 29 to 44 s each on 16 vCPUs (AMD EPYC).", "RPBE single point on a slab in our DFT code, with a search for lower electronic states, 2 runs (84 to 88 atoms): 28 to 49 s each on 16 vCPUs (AMD EPYC, Intel Xeon).", "searches for saddles and their ends with a learned potential, and not DFT (88 atoms): 5 s on one shared H100.", "rev-vdW-DF2 force constants of an adsorbate by finite differences in our DFT code (88 atoms): 1,169 s on 16 vCPUs (Intel Xeon)."]}